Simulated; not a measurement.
{"formula": "NbRuPdPt", "space_group": "Pmmm", "property": "plasma frequency and Fermi velocity", "method": {"name": "r²SCAN", "program": "The DFT code and BoltzTraP2 26.3.1", "known_error": "In our tests on 28 metals, its plasma frequencies missed the measured ones by 13% in the median and were mostly too high, most of all in the magnets Fe and FeSn, at 1.7 and 2.6 times the measured."}, "notes": ["BoltzTraP2 interpolated the bands from 510 irreducible k-points. The sums over the Fermi surface are at 300 K, without spin–orbit coupling. The plasma frequency is Drude's, unscreened. All electrons are taken to have one mean free path λ, which isn't calculated. Correlations that make electrons heavier are left out."], "values": {"plasma_frequency_eV": 4.66, "rms_fermi_velocity_1e5_m_per_s": 4.17, "resistivity_times_mean_free_path_1e-16_ohm_m2": 10.8, "lowest_plasma_frequency_eV": 4.08, "highest_plasma_frequency_eV": 5.64, "resistivity_times_mean_free_path_along_best_axis_1e-16_ohm_m2": 6.8, "resistivity_times_mean_free_path_along_worst_axis_1e-16_ohm_m2": 15.4}, "structure": {"cell": {"a": 3.832, "b": 3.878, "c": 4.049}, "sites": [["Nb", "1a", 0, 0, 0], ["Ru", "1f", 0.5, 0.5, 0], ["Pd", "1g", 0, 0.5, 0.5], ["Pt", "1d", 0.5, 0, 0.5]], "relaxed_in": "r²SCAN", "starting_structure": "a calculated one from the Alexandria database"}, "ground_state": {"method": "r²SCAN", "program": "dft", "energy_above_hull_meV_per_atom": 59, "magnetic_order": "none"}, "notes_on_the_results": {"notes": ["The plasma frequency is 5.64 eV along c, 4.09 along a and 4.08 along b, with a root mean square of 4.66. On their own k-mesh, these sums have 0.72 states per eV and atom at the Fermi level.", "The resistivity times λ is 6.80 × 10⁻¹⁶ Ω m² along c, 15.1 along a and 15.4 along b, with a harmonic mean of 10.8."]}, "run_times": {"this_property": ["r²SCAN single point with band energies, 3 runs (4 atoms, 686 k-points): from 13 s (bands at 219 k-points) to 16 s (bands at 510 k-points) on 4 vCPUs (AMD EPYC), summing to 42 s.", "BoltzTraP2, band interpolation and Boltzmann transport, 2 runs (4 atoms, 7 bands): 8 s (219 irreducible k-points) and 10 s (510 irreducible k-points) on 4 vCPUs (Intel Xeon).", "Together these used 4.0 vCPU-minutes."]}}